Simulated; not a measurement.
{"formula": "ScPtSb", "space_group": "F-43m", "property": "point defect", "of": {"defect": "interstitial H"}, "method": {"name": "DD-RSH-CAM supercell at one k-point, with the atoms held where r²SCAN left them after a search in PBEsol, and corrected for its size", "program": "VASP 6.6.1, with our DFT code for the band gap and the permittivities, our DFT code for the step to the valence-band top, and pydefect 0.10.1 for the correction", "known_error": "Hydrogen's levels were 0.13 eV from measured ones on average in eight semiconductors. Any check of this hybrid's levels against measurement, here or in the notes, used r²SCAN's step from the supercell's highest filled level to the valence-band top. None was repeated with the hybrid's own step, which is used here. That step is calculated in our DFT code, and is taken to be the same in VASP."}, "notes": ["Charges from +1 to −1 were calculated, in a supercell of 48 atoms whose images lie 11.0 Å apart. There, at one mean-value k-point, away from Γ, VASP relaxed eleven defect structures with PBEsol, and then, with r²SCAN, the best at each charge that the defect held. A relaxation stops, often at its first step in the second functional, once it is predicted to gain under 4 meV more in the first or 8 meV in the second, and that gain is counted. One that runs out of steps may have up to 50 meV left. The size correction (after Kumagai and Oba) uses a static permittivity of 18.7.", "Only its likeliest places were calculated, so a lower one may have been missed. Only the nearest neighbours are listed, so longer bonds may be left out.", "The remaining notes are on the crystal's structure and ground state.", "With spin–orbit coupling a gap in r²SCAN is usually too narrow, so it needn't be nearer the real one than the gap without."], "caution": "Some of these results are doubtful; see the notes after them.", "values": {"host_band_gap_eV": 0.75, "stable_charges": [1, -1], "further_charges_may_be_stable": true, "transition_levels": [{"charges": "+1/-1", "above_valence_band_eV": 0.05, "below_conduction_band_eV": 0.7}]}, "structure": {"cell": {"a": 6.352}, "sites": [["Sc", "4a", 0, 0, 0], ["Pt", "4c", 0.25, 0.25, 0.25], ["Sb", "4b", 0.5, 0.5, 0.5]], "relaxed_in": "r²SCAN", "starting_structure": "a calculated one from the Materials Project"}, "ground_state": {"method": "r²SCAN", "program": "our DFT code", "energy_above_hull_meV_per_atom": 0, "magnetic_order": "none"}, "notes_on_the_results": {"notes": ["VASP then ran DD-RSH-CAM on three of the defect's structures and on the perfect cell, with the atoms held. Those are the states that were stable in r²SCAN or might become so, and the hybrid hasn't tested any other charge. The valence-band top is the perfect cell's highest level, moved by DD-RSH-CAM's own step from its k-point to the true top, and the gap of 0.8 eV is DD-RSH-CAM's by our DFT code. These values leave out spin–orbit coupling, which narrows the ground state's gap by 0.16 eV. The step from the perfect cell's highest filled level to the valence-band top is 0.58 eV, by two DD-RSH-CAM runs in our DFT code on r²SCAN's structures: the perfect supercell at its one k-point, and the crystal's own cell on a k-mesh. Having only one k-point shifts that level, usually downwards through the exact exchange, and counting the step from it cancels that error. DD-RSH-CAM's share of exact exchange falls from 100% at short range to 6% at long range, which is the inverse of the crystal's electronic permittivity, and is half way between at 0.4 Å. Where a band edge is made of d levels whose shell isn't full, DD-RSH-CAM's gap can be far too wide: by 1 to 3 eV in the monoxides from MnO to NiO (Liu et al., 2020, J. Phys.: Condens. Matter 32, 015502). In our tests it is 0.7 eV too wide in TiO₂, whose shell is empty, and in LiCoO₂, whose cobalt has no moment, it is 6.5 eV where HSE06 gives 4.2.", "As the Fermi level rises through the gap, the defect's charge goes from +1 to −1. (+1/−1) lies 0.05 eV above the valence-band top and 0.70 eV below the conduction-band bottom. It takes more than one electron at once, but there the charge 0 lies 0.03 eV higher by a hydrogen-like estimate, so near that a negative U isn't shown.", "Counting from the valence-band top, the study from r²SCAN's energies, in HSE06's gap of 0.9 eV, has (+1/−1) at 0.23 eV. That puts (+1/−1) 0.71 eV below HSE06's conduction-band bottom.", "At a charge of +1, it has 1 Pt at 1.64 Å. At a charge of −1, it has 4 Sc at 2.37 to 2.80 Å and 2 Sb at 2.66 Å.", "The level (+1/−1) lies so near the valence-band top that the charge +1 may not be stable.", "The remaining notes are on the crystal's structure and ground state.", "Without spin–orbit coupling, a narrow gap in r²SCAN of a compound of Sb, Te, Hg or Tl can be too wide as well as too narrow."]}, "run_times": {"this_property": ["Our DFT code, r²SCAN DFPT permittivity and Born charges with their ground state (3 atoms, 7×7×7 k-mesh, further k-points of its own for the field's response): 14 s on 4 vCPUs (AMD EPYC).", "Our DFT code, RPA@r²SCAN dielectric matrix at one q-point with its ground state (3 atoms, 2×2×2 k-mesh, 575 empty bands, 150 eV screening cutoff): 5 s on 4 vCPUs (AMD EPYC).", "Our DFT code, DD-RSH-CAM single point (3 atoms, 6×6×6 k-mesh): 14 s on 16 vCPUs (AMD EPYC).", "Our DFT code, r²SCAN single point (3 atoms, 5×5×5 k-mesh): 4 s on 4 vCPUs (Intel Xeon).", "Our DFT code, HSE06 single point (3 atoms, 6×6×6 k-mesh): 6 s on 16 vCPUs (AMD EPYC).", "Our DFT code, r²SCAN single point with band energies (3 atoms, 7×7×7 k-mesh, bands at 4 k-points): 6 s on 4 vCPUs (AMD EPYC).", "Our DFT code, r²SCAN DFPT Γ-point phonons, permittivity and Born charges with their ground state (3 atoms, 7×7×7 k-mesh, further k-points of its own for the field's response): 21 s on 4 vCPUs (Intel Xeon).", "pydefect, finite-size charge corrections, 13 runs: 1 to 3 s each on 4 vCPUs, summing to 26 s.", "Our DFT code, DD-RSH-CAM single point of the perfect supercell for the step to the valence-band top (48 atoms, 1 k-point): 40 s on 16 vCPUs (Intel Xeon).", "Our DFT code, DD-RSH-CAM single point with band edges for the step to the valence-band top (3 atoms, 392 k-points): 26 s on 16 vCPUs (Intel Xeon).", "Its runs, timed or not, include those on the perfect crystal, and the semilocal search for the defect's structures."]}}